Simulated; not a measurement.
{"formula": "Zn3V2O8", "space_group": "Cmce", "property": "surface energy and band edges", "of": {"face": "(0 1 0)", "termination": "half a plane of ZnO2, with VO2 at 1.38 Å beneath it as cut"}, "method": {"name": "r²SCAN on a slab, with HSE06 for the band edges that are marked so", "program": "dft", "known_error": "In our tests on ten faces, ionisation energies were on average 0.4 eV off in HSE06 and 0.8 in r²SCAN, and up to 1.1 and 1.7 too low (MgO), and seven faces' affinities 0.3 and 0.4 eV off on average, and up to 0.9 and 1.2; the surface energy is untested."}, "notes": ["The cut leaves half of one plane on each side, and a face that ends in a whole plane can have very different values.", "The cut breaks 28.1 Zn–O (2.02 to 2.19 Å) bonds per nm², for the two new faces together.", "The slab is bare and stoichiometric. A learned potential (PET-OMat) chose its cut and starting positions, from which r²SCAN relaxed it, with its middle held. A reconstruction may have been missed.", "The remaining notes are on the crystal's structure and ground state.", "In our tests on thirteen oxides of pentavalent V, the gap in r²SCAN was from 13% narrower than the measured one to 30% wider, and more often wider."], "caution": "Some of these results are doubtful; see the notes after them.", "structure": {"cell": {"a": 6.052, "b": 11.54, "c": 8.243}, "sites": [["Zn", "4a", 0, 0, 0], ["Zn", "8e", 0.25, 0.1361, 0.25], ["V", "8f", 0, 0.1223, 0.6202], ["O", "8f", 0, 0.0005, 0.7547], ["O", "8f", 0, 0.2501, 0.2277], ["O", "16g", 0.2284, 0.1183, 0.5011]], "relaxed_in": "r²SCAN", "starting_structure": "a calculated one from the Materials Project", "slab": {"atoms": 78, "thickness_A": 17.3, "surface_cell": {"a": 6.05, "b": 8.24, "gamma": 90.0}}}, "values": {"surface_energy_J_per_m2": 0.78, "ionisation_energy_eV": 7.74, "electron_affinity_eV": 4.68, "ionisation_energy_hse06_eV": 8.57, "electron_affinity_hse06_eV": 4.24, "gap_at_face_eV": 3.06, "tensile_surface_stress_averaged_over_directions_N_per_m": -0.9, "outer_atoms_move_out_from_slab_middle_A": {"O": {"least": -0.12, "greatest": 0.09}, "Zn": -0.65}}, "ground_state": {"method": "r²SCAN", "program": "dft", "energy_above_hull_meV_per_atom": 0, "magnetic_order": "none"}, "notes_on_the_results": {"notes": ["The surface stress isn't converged with thickness: a thinner slab gives -0.7 N/m."]}, "run_times": {"this_property": ["The learned potential PET-OMat, first guess at the structure, which DFT may not use (26 atoms): 9 s on 4 vCPUs (AMD EPYC).", "The learned potential PET-OMat, screening and relaxations of candidate slabs, 4 runs: from 2.1 min (at most 128 atoms, 1 face) to 11 min (at most 128 atoms, 12 faces) on 16 vCPUs, summing to 23 min.", "r²SCAN relaxation in a fixed cell, 6 runs (cell with vacuum): from 2.4 min (52 atoms, 6 k-points, 6 steps) to 30 min (156 atoms, 4 k-points, 9 steps) on 16 vCPUs (AMD EPYC), summing to 54 min.", "r²SCAN single point, 7 runs (cell with vacuum): from 44 s (52 atoms, 12 k-points) to 7.1 min (156 atoms, 6 k-points) on 16 vCPUs (AMD EPYC), summing to 15 min.", "r²SCAN single point, 5 runs: from 16 s (26 atoms, 60 k-points) to 62 s (52 atoms, 4 k-points, cell with vacuum) on 4 vCPUs (AMD EPYC), summing to 2.9 min.", "r²SCAN single point with band energies, 3 runs (cell with vacuum): from 3.0 min (78 atoms, 12 k-points, bands at 16 k-points) to 60 min (156 atoms, 6 k-points, bands at 14 k-points) on 16 vCPUs (AMD EPYC), summing to 67 min.", "r²SCAN single point with band energies, 2 runs (26 atoms, bands at 1 k-point): 12 s (3×3×3 k-mesh) and 17 s (32 k-points) on 4 vCPUs (AMD EPYC).", "HSE06 single point with band energies (26 atoms, 3×3×3 k-mesh, bands at 5 k-points): 66 s on 16 vCPUs (AMD EPYC).", "HSE06 single point (104 atoms, 4 k-points, cell with vacuum): 3.3 h on 32 vCPUs (AMD EPYC).", "HSE06 single point, 2 runs (52 atoms, 4 k-points, cell with vacuum): 5.7 to 8.8 min each on 16 vCPUs (AMD EPYC).", "Together these used 152 vCPU-hours.", "These runs were for 3 cuts of its faces together."]}}